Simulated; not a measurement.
{"material": "amorphous La₃₉Al₃₅Hf₂₆ oxynitride with 50% N", "family": "amorphous high-κ oxides", "design": {"base": "Hf", "second": "Al", "second_percent": 35, "third": "La", "third_percent": 39, "fourth": null, "fourth_percent": 0, "nitrogen": 50}, "nominal_atomic_percent": {"Al": 15.19, "Hf": 11.28, "La": 16.93, "N": 28.3, "O": 28.3}, "method": "One cell of this glass, which learned potentials quenched from the melt and DFT then relaxed. One cell's values scatter about the glass's. Springs kept the hot anions from pairing. So fast a quench leaves more disorder than a real glass has, and the composition may really crystallise or unmix. VASP then calculated the cells in r²SCAN+rVV10 at one k-point, without spin. A cell counts as relaxed if no force is over 0.15 eV/Å. A learned potential proposes how the ions follow a strain or a field, and directions in which it slides are pinned. That can leave one cell's modulus a fifth too high. The moduli are Voigt's averages, an upper bound. Neighbours are counted within 1.32 times the cation's usual distance to its three nearest anions, and their means are over the cations. The mean bond length averages each kind of bond's median. The formation energy is from the elements' crystals and molecules, whose runs had their own cutoff and k-meshes, with no correction. The electrons' responses are plain r²SCAN's. The spectrum is of independent electrons on a finer mesh, with the empty bands raised by HSE06's shift. Tauc's line is fitted where α is 30,000 to 200,000 per cm, and no gap is given where it ends well below the cells' lowest transitions. The index is at 633 nm, from ε∞ in a finite field, with that spectrum's dispersion.", "check_against_measurements": {"summary": "Against measurements on dense films and bulk glasses of oxides and oxynitrides, this method's mean error, and its root-mean-square error in a change, were: density 1% low and 5% (45 cases); Young's modulus 18% low and 21% (29 cases); index 1% high and 3% (34 cases); dielectric constant κ 3% low and 37% (76 cases); Tauc gap 13% low and 23% (31 cases, and 1 with no value). Over amorphous materials of all sorts, they were 1% high and 2% for 50 bond lengths, and 1% high and 13% for 53 coordination numbers. No formation energy or thermal conductivity was compared.", "properties": {"density": {"bar": "met", "least_change_taken_as_resolved": "12%"}, "Young's modulus": {"bar": "missed, with an error in a change of 21% (23% among films), against a bar of 11% and 64% for predicting no change", "least_change_taken_as_resolved": "26%"}, "refractive index": {"bar": "missed, with an error in a change of 4.1% among films, against a bar of 3.5% and 19% for predicting no change", "least_change_taken_as_resolved": "7%"}, "dielectric constant κ": {"bar": "missed, with an error in a change of 37% (45% among films), against a bar of 15% and 90% for predicting no change", "least_change_taken_as_resolved": "57%"}, "Tauc gap": {"bar": "missed, with an error in a change of 23%, against a bar of 9% and 39% for predicting no change", "least_change_taken_as_resolved": "26%"}, "mean bond length": {"bar": "missed, with an error in a change of 2.7% among films, against a bar of 2% and 22% for predicting no change", "least_change_taken_as_resolved": "4%"}, "mean coordination number": {"bar": "missed, with an error in a change of 13% (15% among films), against a bar of 10% and 69% for predicting no change", "least_change_taken_as_resolved": "17%"}}}, "known_limit": "In the comparison with measurements, five of nine films with much La or Zr had a calculated κ of 1.6 to 1.8 times the measured one, though two of LaLuO₃ had a third too little. So a rise in κ that comes from adding either may not be real.", "atoms_in_the_cell": {"Al": 15, "Hf": 11, "La": 17, "N": 28, "O": 28}, "density_g_per_cm3": 6.371, "youngs_modulus_gpa": 105.239, "mean_coordination": 5.279, "mean_bond_length_angstrom": 2.218, "formation_energy_ev_per_atom": -2.511, "static_dielectric_constant": 19.829, "refractive_index": 2.263, "tauc_gap_ev": 3.518, "bulk_modulus_gpa": 101.549, "shear_modulus_gpa": 39.645, "electronic_dielectric_constant": 4.847, "hse06_gap_between_levels_at_gamma_ev": 3.365, "failures": [], "structure_from_the_learned_potential": {"cubic_cell_side_angstrom": 11.334, "positions_angstrom": {"Al": [[7.887, 4.45, 5.669], [5.541, 4.595, 11.279], [6.567, 10.227, 9.04], [5.377, 5.048, 7.941], [4.728, 0.589, 9.314], [7.676, 10.706, 6.268], [5.227, 2.905, 6.528], [3.02, 5.813, 2.06], [8.868, 8.989, 9.257], [1.817, 0.773, 6.001], [11.081, 8.448, 10.658], [3.568, 1.314, 4.171], [2.955, 2.819, 8.067], [7.917, 8.998, 0.39], [6.852, 1.142, 4.412]], "Hf": [[1.317, 2.768, 3.015], [9.577, 2.811, 3.799], [1.989, 9.305, 5.385], [10.594, 11.06, 4.314], [11.117, 2.915, 10.488], [4.95, 0.023, 6.55], [11.066, 5.079, 1.672], [8.07, 9.796, 3.12], [0.44, 8.208, 2.442], [3.921, 8.375, 7.926], [10.828, 6.002, 4.704]], "La": [[5.811, 0.253, 0.951], [8.007, 2.228, 7.998], [2.118, 5.897, 10.351], [10.419, 11.223, 0.844], [8.123, 3.114, 0.813], [7.955, 6.395, 2.866], [5.14, 7.704, 0.357], [1.309, 10.999, 8.912], [8.634, 6.073, 10.144], [0.052, 3.373, 6.722], [2.48, 10.72, 1.308], [11.304, 7.608, 7.457], [2.947, 5.736, 5.546], [3.048, 2.615, 0.149], [7.344, 7.48, 6.484], [5.221, 3.783, 3.031], [4.964, 8.898, 3.724]], "N": [[6.711, 4.027, 7.072], [3.341, 11.111, 5.258], [10.324, 6.72, 2.815], [3.768, 0.448, 10.807], [3.886, 4.191, 7.135], [7.013, 8.902, 10.127], [10.186, 9.707, 2.873], [9.346, 8.116, 11.047], [8.988, 5.974, 5.563], [4.823, 10.236, 8.336], [4.525, 1.708, 7.88], [3.176, 1.583, 2.408], [6.994, 8.38, 1.814], [5.111, 2.13, 4.78], [9.099, 2.991, 5.747], [6.828, 0.986, 6.36], [0.957, 3.413, 1.078], [8.64, 11.087, 4.788], [11.31, 4.145, 3.84], [0.803, 5.578, 6.449], [1.624, 1.599, 7.599], [2.004, 8.898, 7.549], [10.972, 1.377, 3.128], [0.675, 9.316, 0.606], [0.565, 10.781, 5.85], [10.056, 4.599, 11.214], [3.941, 5.159, 0.559], [1.39, 6.459, 1.472]], "O": [[8.115, 10.698, 1.075], [2.951, 4.536, 3.367], [7.511, 8.281, 4.346], [6.177, 9.73, 6.003], [0.621, 7.811, 4.858], [4.288, 6.895, 2.73], [8.953, 7.533, 8.229], [6.987, 5.368, 0.678], [6.309, 11.06, 3.344], [3.705, 8.089, 5.651], [5.692, 2.896, 0.6], [10.589, 9.664, 9.301], [5.244, 6.756, 7.44], [6.505, 0.539, 9.747], [6.715, 4.887, 4.337], [2.078, 9.277, 3.255], [0.778, 1.044, 10.791], [9.099, 4.248, 2.447], [8.058, 10.137, 7.944], [2.069, 2.138, 4.898], [0.27, 7.077, 9.681], [10.185, 3.096, 8.653], [9.532, 1.781, 11.014], [2.022, 3.584, 9.479], [5.896, 4.914, 9.612], [4.492, 9.688, 1.454], [7.625, 2.148, 3.114], [3.657, 7.573, 9.733]]}}, "structure_relaxed_by_dft": {"cubic_cell_side_angstrom": 11.323, "positions_angstrom": {"Al": [[7.878, 4.432, 5.667], [5.538, 4.579, 11.265], [6.544, 10.218, 9.027], [5.375, 5.048, 7.941], [4.721, 0.597, 9.306], [7.662, 10.694, 6.283], [5.229, 2.906, 6.539], [3.013, 5.793, 2.052], [8.837, 8.973, 9.246], [1.808, 0.755, 6.009], [11.057, 8.456, 10.647], [3.559, 1.304, 4.182], [2.932, 2.822, 8.059], [7.908, 8.98, 0.38], [6.874, 1.125, 4.42]], "Hf": [[1.34, 2.793, 3.031], [9.559, 2.81, 3.79], [1.984, 9.29, 5.371], [10.567, 11.045, 4.338], [11.131, 2.933, 10.449], [4.946, 0.05, 6.535], [11.064, 5.075, 1.664], [8.056, 9.785, 3.102], [0.447, 8.207, 2.453], [3.94, 8.377, 7.901], [10.81, 6.008, 4.701]], "La": [[5.812, 0.257, 0.932], [8.024, 2.239, 7.998], [2.113, 5.906, 10.333], [10.431, 11.255, 0.863], [8.117, 3.093, 0.798], [7.942, 6.382, 2.869], [5.137, 7.676, 0.355], [1.305, 10.977, 8.913], [8.634, 6.042, 10.113], [0.061, 3.381, 6.685], [2.484, 10.713, 1.294], [11.288, 7.616, 7.457], [2.957, 5.721, 5.539], [3.033, 2.612, 0.15], [7.323, 7.462, 6.467], [5.218, 3.74, 3.025], [4.944, 8.883, 3.713]], "N": [[6.702, 4.038, 7.068], [3.324, 11.091, 5.257], [10.316, 6.713, 2.812], [3.781, 0.453, 10.817], [3.876, 4.198, 7.143], [6.991, 8.897, 10.12], [10.189, 9.712, 2.871], [9.324, 8.095, 11.009], [8.961, 5.967, 5.528], [4.798, 10.248, 8.336], [4.494, 1.72, 7.884], [3.185, 1.587, 2.413], [6.99, 8.366, 1.808], [5.104, 2.103, 4.807], [9.086, 2.969, 5.741], [6.829, 0.988, 6.371], [0.951, 3.401, 1.09], [8.609, 11.067, 4.787], [11.296, 4.148, 3.862], [0.817, 5.602, 6.456], [1.604, 1.594, 7.603], [2.011, 8.882, 7.542], [10.954, 1.374, 3.156], [0.667, 9.325, 0.606], [0.56, 10.748, 5.867], [10.088, 4.617, 11.181], [3.932, 5.131, 0.555], [1.396, 6.463, 1.458]], "O": [[8.129, 10.669, 1.071], [2.915, 4.505, 3.344], [7.458, 8.281, 4.334], [6.151, 9.722, 6.033], [0.611, 7.819, 4.825], [4.285, 6.856, 2.742], [8.939, 7.526, 8.198], [6.975, 5.343, 0.696], [6.307, 11.042, 3.348], [3.701, 8.07, 5.648], [5.69, 2.884, 0.597], [10.561, 9.664, 9.291], [5.245, 6.748, 7.429], [6.499, 0.543, 9.733], [6.716, 4.833, 4.319], [2.115, 9.256, 3.246], [0.814, 1.062, 10.786], [9.114, 4.237, 2.41], [8.046, 10.115, 7.946], [2.063, 2.127, 4.911], [0.274, 7.088, 9.677], [10.177, 3.173, 8.633], [9.532, 1.798, 10.96], [1.981, 3.586, 9.469], [5.912, 4.922, 9.611], [4.489, 9.668, 1.437], [7.612, 2.129, 3.093], [3.68, 7.565, 9.711]]}}, "run_times": ["melt and quench on the learned potential PET-MAD-S 1.6 (with VASP's single points, to correct its pressure), 6 runs (99 to 104 atoms): 5,980 to 8,807 s each on 4 vCPUs (AMD EPYC).", "r²SCAN+rVV10 relaxation in VASP, 6 runs (99 to 104 atoms): 341 to 3,956 s each on 16 vCPUs (AMD EPYC).", "r²SCAN response to a field in VASP, 4 runs (99 atoms): 1,277 to 3,489 s each on 16 vCPUs (AMD EPYC, Intel Xeon).", "r²SCAN response to a field in VASP (again, by damped steps, as the Born charges had missed their sum rule) (99 atoms): 2,570 s on 16 vCPUs (Intel Xeon).", "r²SCAN+rVV10 force constants in VASP, 4 runs (99 atoms): 501 to 1,259 s each on 16 vCPUs (AMD EPYC, Intel Xeon).", "r²SCAN+rVV10 elastic constants in VASP, 6 runs (99 to 104 atoms): 834 to 2,186 s each on 16 vCPUs (AMD EPYC, Intel Xeon).", "HSE06 levels in VASP, 4 runs (99 atoms): 334 to 456 s each on 16 vCPUs (AMD EPYC, Intel Xeon).", "r²SCAN optical spectrum in VASP, 4 runs (99 atoms): 825 to 1,096 s each on 16 vCPUs (AMD EPYC, Intel Xeon)."]}